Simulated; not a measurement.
{"formula": "Sr2Ag3InAl4", "space_group": "P-4m2", "property": "Bader charges", "method": {"name": "r²SCAN, with Bader's analysis of the density", "program": "our DFT code", "known_error": "In our tests on over 100 crystals, our DFT code's and VASP's mean charges of an element differed by 0.01 e in the median, and by about 0.3 e at most, in perchlorates, where our DFT code's match a calculation with all the electrons."}, "notes": ["Sites are numbered by element in the order of the structure's list, and are given only where an element's atoms differ by 0.05 e or more.", "A Bader charge is not an oxidation state: in a salt it's usually smaller, and in an alloy it also counts how the atoms share the space.", "Our own script averages the atoms' charges, and gives any maximum of the density on a bond between two like atoms of a non-metal or metalloid to those atoms.", "Electrons between the atoms, as in an electride, count as an atom's unless the density has a maximum there."], "values": {"mean_charges_e": {"Sr": 1.37, "Ag": -1.62, "In": -0.76, "Al": 0.72}, "charges_of_unlike_sites_e": {"Ag1": -0.98, "Ag2": -1.94, "Al1": 0.9, "Al2": 0.89, "Al3": 0.54}, "mean_basin_volumes_Å3": {"Sr": 19.7, "Ag": 30.5, "In": 28.8, "Al": 16.5}}, "structure": {"cell": {"a": 4.479, "c": 11.254}, "sites": [["Sr", "2g", 0, 0.5, 0.255], ["Ag", "1a", 0, 0, 0], ["Ag", "2g", 0, 0.5, 0.6264], ["In", "1b", 0.5, 0.5, 0], ["Al", "1c", 0.5, 0.5, 0.5], ["Al", "1d", 0, 0, 0.5], ["Al", "2g", 0, 0.5, 0.8573]], "relaxed_in": "r²SCAN", "starting_structure": "a calculated one from the Alexandria database"}, "ground_state": {"method": "r²SCAN", "program": "our DFT code", "energy_above_hull_meV_per_atom": 64, "magnetic_order": "none"}, "run_times": {"this_property": ["Our DFT code, r²SCAN single point with Bader charges (10 atoms, 384 k-points): 33 s on 4 vCPUs (AMD EPYC)."]}}